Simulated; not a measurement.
{"formula": "Pd4GeSi", "space_group": "Pnma", "property": "orbital make-up of the electronic states", "method": {"name": "r²SCAN, with Löwdin's projections of the states", "program": "our DFT code", "known_error": "In our tests on 61 crystals, our DFT code and VASP agreed within 0.05 eV on a centre and 1 point on a share nine times in ten, but another choice of orbitals often changes a share by 10 to 60% of itself, and typically moves a centre by 0.1 eV, or by 0.3 for an early metal's d and 0.7 for a metal's p."}, "notes": ["Our DFT code projects the states on free atoms' orbitals, made orthogonal by Löwdin's method, and our own script averages over energy, so counts and shares are approximate.", "A shell's centre is the mean energy of the middle 80% of its filled states, over all its element's atoms, and its marks are the means around their 10% and 90% points. Its count includes its share of the bonds, so a formally empty shell has one too.", "Energies are from the Fermi level, and states are counted down to −12 eV, or −17 for Ge 4s, Ge 4p and Si 3p. A shell may have gaps between its marks, so its centre is a mean and needn't be a level. Weight in a distant band can pull a mark far out, and the centre too.", "Densities of states are of both spins, and are converged to about 5%, except beside narrow peaks and in dips. Those at the Fermi level are averaged over about 0.1 eV, so beside a steep edge they take in its tail.", "The rest of the states lies in shells that aren't named, such as most elements' outer s, or in no orbital, as between the atoms. Most metals' empty p shells aren't projected on, so their neighbours' counts and shares take in part of that weight."], "structure": {"cell": {"a": 6.539, "b": 3.516, "c": 15.275}, "sites": [["Pd", "4c", 0.0095, 0.25, 0.0688], ["Pd", "4c", 0.0675, 0.25, 0.7882], ["Pd", "4c", 0.1109, 0.25, 0.3458], ["Pd", "4c", 0.1371, 0.25, 0.5473], ["Ge", "4c", 0.2447, 0.25, 0.1914], ["Si", "4c", 0.2524, 0.25, 0.9405]], "relaxed_in": "r²SCAN", "starting_structure": "a calculated one from the Alexandria database"}, "values": {"filled_shells": {"Pd 4d": {"electrons_per_atom": 9.3, "centre_eV": -3.56, "lower_mark_eV": -5.7, "upper_mark_eV": -1.8}, "Ge 4s": {"electrons_per_atom": 1.4, "centre_eV": -9.24, "lower_mark_eV": -10.8, "upper_mark_eV": -2.4}, "Ge 4p": {"electrons_per_atom": 2.7, "centre_eV": -4.06, "lower_mark_eV": -6.3, "upper_mark_eV": -0.8}, "Si 3p": {"electrons_per_atom": 2.7, "centre_eV": -4.68, "lower_mark_eV": -6.6, "upper_mark_eV": -0.9}}, "states_at_the_fermi_level_per_eV_per_atom": 0.21, "mean_states_per_eV_per_atom_in_ranges_from_the_fermi_level": {"−1.5 to 0 eV": 0.39, "−0.3 to 0 eV": 0.21, "0 to 0.3 eV": 0.17, "0 to 1.5 eV": 0.26}, "shares_at_the_fermi_level_percent": {"Pd 4d": 39, "Ge 4p": 21, "Si 3p": 20, "Ge 4s": 5, "the rest": 15}, "states_at_the_fermi_level_per_eV_per_atom_of_its_element": {"Pd 4d": 0.12, "Ge 4s": 0.059, "Ge 4p": 0.27, "Si 3p": 0.25}}, "ground_state": {"method": "r²SCAN", "program": "our DFT code", "energy_above_hull_meV_per_atom": 2, "magnetic_order": "none"}, "notes_on_the_results": {"notes": ["Within 1.5 eV of the Fermi level the density of states, per eV and atom and averaged over about 0.1 eV, is highest (0.67) at the lower end of that range. Within 1.5 eV of the Fermi level it is lowest (0.16) at +0.25 eV."]}, "run_times": {"this_property": ["Our DFT code, r²SCAN single point with density of states (24 atoms, 180 k-points, 950-point k-mesh for the density of states): 2.2 min on 16 vCPUs (Intel Xeon)."]}}